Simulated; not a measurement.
{"formula": "La3BiS2", "space_group": "P-3m1", "property": "relaxed structure and formation energy", "method": {"name": "r²SCAN+rVV10", "program": "dft"}, "notes": ["A learned potential took the relaxation's first steps, and DFT finished it. No distortion of lower symmetry was looked for, except any that an order of spins or orbitals brings, so the crystal may be unstable against one.", "The values with spin–orbit coupling rest on a further run, with no atom moved. All the others leave it out.", "The hull is built from a list of measured and predicted phases of these elements, in the same method. Most of those were relaxed by a learned potential and then loosely by DFT, which in a few left the potential's cell as it was.", "Without spin–orbit coupling, which lowers free atoms of Tl, Pb, Bi and Po, the cohesive energy is too high.", "The states at the Fermi level are averaged over about 0.1 eV.", "A label such as La1 counts that element's sites, in the structure's order.", "The formation energy is relative to double hcp La, rhombohedral Bi and orthorhombic S₈.", "Our list of phases has no other structure of this formula, so none was compared."], "structure": {"cell": {"a": 4.334, "c": 10.56}, "sites": [["La", "1a", 0, 0, 0], ["La", "2d", "1/3", "2/3", 0.3061], ["Bi", "1b", 0, 0, 0.5], ["S", "2d", "1/3", "2/3", 0.8464]], "relaxed_in": "r²SCAN+rVV10", "before_relaxation": {"source": "a calculated one from the Open Quantum Materials Database", "space_group": "P-3m1", "cell": {"a": 4.331, "c": 10.637}, "sites": [["La", "1a", 0, 0, 0], ["La", "2d", "1/3", "2/3", 0.3046], ["Bi", "1b", 0, 0, 0.5], ["S", "2d", "1/3", "2/3", 0.8473]]}}, "values": {"formation_energy_eV_per_atom": -2.021, "energy_above_hull_meV_per_atom": 58, "cohesive_energy_eV_per_atom": 5.59, "band_gap_eV": 0.0, "states_at_fermi_level_per_eV_per_atom": 0.43, "unenhanced_sommerfeld_coefficient_mJ_per_K2_per_mol_of_atoms": 1.02, "density_g_per_cm3": 6.67, "volume_Å3_per_atom": 28.63, "magnetic_order": "none", "formation_energy_with_spin_orbit_eV_per_atom": -2.019, "band_gap_with_spin_orbit_eV": 0.0, "states_at_fermi_level_with_spin_orbit_per_eV_per_atom": 0.44, "dimensions_of_bonding": 3, "is_polar": false, "nearest_neighbours_Å": {"La–S": 2.98, "La–Bi": 3.23}, "neighbours": {"La1": "6 S at 2.98 Å [LaS₆ octahedron, angles 87 to 93°]", "La2": "3 S at 2.98 Å and 3 Bi at 3.23 Å", "Bi": "6 La at 3.23 Å [octahedron, angles 84 to 96°]", "S": "6 La at 2.98 Å [SLa₆ octahedron, angles 87 to 93°]"}, "lowest_mixture_of_other_formulas": [{"formula": "LaS", "space_group": "Fm-3m", "share_of_atoms": 0.667, "formation_energy_eV_per_atom": -2.466, "structure_is_from": "the Materials Project"}, {"formula": "LaBi", "space_group": "Fm-3m", "share_of_atoms": 0.333, "formation_energy_eV_per_atom": -1.305, "structure_is_from": "the Materials Project"}], "energy_above_that_mixture_meV_per_atom": 58}, "notes_on_the_results": {"notes": ["Through its 6 S, La1 shares edges with 12 La, and corners with 6 La (La–S–La 180°). Through its 3 S, La2 shares edges with 3 La, and corners with 9 La (La–S–La 93 to 180°). That count leaves out Bi.", "No lower state came from starting with parallel or opposed spins."], "on_the_method": {"known_error": "On compounds with a large volume per atom in our tests, it missed measured formation enthalpies by 0.06 eV per atom and volumes by 1.7% on average. Its competing phases and elements may have used any of our builds. Put on one zero, their energies agreed within 0.13 meV per atom in nine of ten, but about one magnetic run in fifty ended in another state."}}, "run_times": {"relaxation_and_ground_state": ["The learned potential PET-MAD, first guess at the structure, which DFT may not use (6 atoms): 11 s on 4 vCPUs (AMD EPYC).", "r²SCAN+rVV10 single point, 7 runs (6 atoms): from 6 s (243 k-points, light settings) to 10 s (243 k-points, spin-polarised, light settings) on 4 vCPUs (AMD EPYC), summing to 60 s.", "r²SCAN+rVV10 single point, 3 runs (12 atoms, 128 k-points, spin-polarised, light settings): 9 to 11 s each on 16 vCPUs (AMD EPYC), summing to 30 s.", "r²SCAN+rVV10 relaxation (6 atoms, 243 k-points, 4 steps): 8 s on 16 vCPUs (AMD EPYC).", "r²SCAN+rVV10 single point with band energies (6 atoms, 243 k-points, bands at 139 k-points): 6 s on 16 vCPUs (AMD EPYC).", "r²SCAN+rVV10 single point with density of states (6 atoms, 144 k-points, 1,152-point k-mesh for the density of states): 8 s on 4 vCPUs (AMD EPYC).", "r²SCAN+rVV10+SOC single point with density of states (6 atoms, 144 k-points, 1,152-point k-mesh for the density of states): 20 s on 16 vCPUs (AMD EPYC).", "Together these used 22 vCPU-minutes."]}}